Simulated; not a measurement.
{"formula": "KSn2Cl5", "space_group": "I4/mcm", "property": "surface energy and band edges", "of": {"face": "(0 0 1)", "termination": "half a plane of K, with 2 Cl at 1.54 Å beneath it as cut"}, "method": {"name": "r²SCAN+rVV10 on a slab, with HSE06 for the band edges that are marked so", "program": "dft", "known_error": "In our tests on ten faces, ionisation energies were on average 0.4 eV off in HSE06 and 0.8 in r²SCAN, and up to 1.1 and 1.7 too low (MgO), and seven faces' affinities 0.3 and 0.4 eV off on average, and up to 0.9 and 1.2; the surface energy is untested."}, "notes": ["The cut leaves half of one plane on each side, and a face that ends in a whole plane can have very different values.", "The cut breaks 15.9 K–Cl (3.33 to 3.43 Å) bonds per nm², for the two new faces together.", "The slab is bare and stoichiometric. A learned potential (PET-OMat) chose its cut and starting positions, from which r²SCAN+rVV10 relaxed it, with its middle held. A reconstruction may have been missed.", "The values leave out spin–orbit coupling.", "The remaining notes are on the crystal's structure and ground state.", "The gap of a halide in r²SCAN+rVV10 is typically 25 to 35% too narrow, by our tests."], "structure": {"cell": {"a": 7.92, "c": 13.712}, "sites": [["K", "4a", 0, 0, 0.25], ["Sn", "8h", 0.1723, 0.6723, 0], ["Cl", "4c", 0, 0, 0], ["Cl", "16l", 0.168, 0.668, 0.3626]], "relaxed_in": "r²SCAN+rVV10", "starting_structure": "a calculated one from the Materials Project", "slab": {"atoms": 48, "thickness_A": 20.6, "surface_cell": {"a": 7.92, "b": 7.92, "gamma": 90.0}}}, "values": {"surface_energy_J_per_m2": 0.24, "ionisation_energy_eV": 5.36, "electron_affinity_eV": 2.2, "ionisation_energy_hse06_eV": 5.74, "electron_affinity_hse06_eV": 2.0, "gap_at_face_eV": 3.16, "tensile_surface_stress_averaged_over_directions_N_per_m": -0.2, "outer_atoms_move_out_from_slab_middle_A": {"K": -0.41}}, "ground_state": {"method": "r²SCAN+rVV10", "program": "dft", "energy_above_hull_meV_per_atom": 0, "magnetic_order": "none"}, "notes_on_the_results": {"notes": ["Another cut of this face gives 0.3 J/m²."]}, "run_times": {"this_property": ["The learned potential PET-OMat, first guess at the structure, which DFT may not use (16 atoms): 8 s on 4 vCPUs (AMD EPYC).", "The learned potential PET-OMat, screening and relaxations of candidate slabs, 3 runs (at most 128 atoms): from 87 s (1 face) to 8.7 min (13 faces) on 16 vCPUs (AMD EPYC), summing to 12 min.", "r²SCAN+rVV10 relaxation in a fixed cell, 8 runs (cell with vacuum): from 10 s (32 atoms, 9 k-points, 5 steps) to 1.7 min (64 atoms, 4 k-points, 8 steps) on 16 vCPUs, summing to 6.0 min.", "r²SCAN+rVV10 single point, 11 runs: from 13 s (32 atoms, 9 k-points, cell with vacuum) to 2.3 min (96 atoms, 6 k-points, cell with vacuum) on 16 vCPUs (Intel Xeon), summing to 7.3 min.", "r²SCAN+rVV10 single point, 4 runs: from 14 s (16 atoms, 30 k-points) to 48 s (32 atoms, 4 k-points, cell with vacuum) on 4 vCPUs (Intel Xeon), summing to 1.7 min.", "r²SCAN+rVV10 single point with band energies, 4 runs (cell with vacuum): from 47 s (48 atoms, 9 k-points, bands at 11 k-points) to 3.9 min (96 atoms, 6 k-points, bands at 17 k-points) on 16 vCPUs (Intel Xeon), summing to 10 min.", "r²SCAN+rVV10 single point with band energies (16 atoms, 16 k-points, bands at 1 k-point): 8 s on 4 vCPUs (Intel Xeon).", "HSE06 single point with band energies (16 atoms, 16 k-points, bands at 1 k-point): 20 s on 16 vCPUs (AMD EPYC).", "HSE06 single point, 4 runs (cell with vacuum): from 33 s (32 atoms, 4 k-points) to 1.9 min (64 atoms, 2 k-points) on 16 vCPUs, summing to 4.9 min.", "Together these used 11 vCPU-hours.", "These runs were for 4 cuts of its faces together."]}}